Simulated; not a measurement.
{"formula": "Er2CoGa8", "space_group": "P4/mmm", "property": "plasma frequency and Fermi velocity", "method": {"name": "r²SCAN", "program": "Our DFT code and BoltzTraP2 26.3.1", "known_error": "In our tests on 28 metals, its plasma frequencies missed the measured ones by 13% in the median and were mostly too high, most of all in the magnets Fe and FeSn, at 1.7 and 2.6 times the measured."}, "notes": ["BoltzTraP2 interpolated the bands from 693 irreducible k-points. The sums over the Fermi surface are at 300 K, without spin–orbit coupling. The plasma frequency is Drude's, unscreened. All electrons are taken to have one mean free path λ, which isn't calculated. Correlations that make electrons heavier are left out.", "The remaining notes are on the crystal's structure and ground state.", "Er is calculated as trivalent, with its 4f electrons held in the core, so their moment and levels are left out. Its PAW file is pslibrary's, regenerated with an added f projector that was set by agreement with VASP.", "r²SCAN puts the magnetic metals Cr, Fe and Co too low in energy beside many of their compounds, so one that has been made can seem unstable, most of all where that element is among its competing phases."], "structure": {"cell": {"a": 4.176, "c": 10.925}, "sites": [["Er", "2g", 0, 0, 0.3062], ["Co", "1a", 0, 0, 0], ["Ga", "2e", 0, 0.5, 0.5], ["Ga", "2h", 0.5, 0.5, 0.3028], ["Ga", "4i", 0, 0.5, 0.1165]], "relaxed_in": "r²SCAN", "starting_structure": "a calculated one from the Materials Project"}, "values": {"plasma_frequency_eV": 5.16, "rms_fermi_velocity_1e5_m_per_s": 7.27, "resistivity_times_mean_free_path_1e-16_ohm_m2": 14.4, "lowest_plasma_frequency_eV": 3.43, "highest_plasma_frequency_eV": 5.83, "resistivity_times_mean_free_path_along_best_axis_1e-16_ohm_m2": 11.5, "resistivity_times_mean_free_path_along_worst_axis_1e-16_ohm_m2": 28.5}, "ground_state": {"method": "r²SCAN", "program": "our DFT code", "energy_above_hull_meV_per_atom": 6, "magnetic_order_without_4f_moments": "none"}, "notes_on_the_results": {"notes": ["The plasma frequency is 5.83 eV in the ab plane and 3.43 along c, with a root mean square of 5.16. On their own k-mesh, these sums have 0.33 states per eV and atom at the Fermi level.", "The resistivity times λ is 11.5 × 10⁻¹⁶ Ω m² in the ab plane and 28.5 along c, with a harmonic mean of 14.4."]}, "run_times": {"this_property": ["Our DFT code, r²SCAN single point with band energies (11 atoms, 256 k-points, bands at 50 k-points): 22 s on 4 vCPUs (AMD EPYC).", "Our DFT code, r²SCAN single point with band energies, 6 runs (11 atoms, 256 k-points): from 11 s (bands at 115 k-points) to 24 s (bands at 320 k-points) on 16 vCPUs (AMD EPYC), summing to 1.7 min.", "BoltzTraP2, band interpolation and Boltzmann transport, 4 runs (11 atoms, 6 bands): from 6 s (50 irreducible k-points) to 9 s (693 irreducible k-points) on 4 vCPUs (Intel Xeon), summing to 29 s.", "Together these used 31 vCPU-minutes."]}}